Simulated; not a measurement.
{"property": "local vibrational modes of a defect", "host": "bulk 2H-WS₂", "formula": "WS2", "defect": "C on a site of S", "symbol": "C_S", "charge": "-1", "space_group_of_the_host": "P6_3/mmc", "series": ["Local modes of an atom on a site of S in bulk 2H-WS₂", "Local modes of C_S in bulk 2H-WS₂, by charge", "Local modes of C_S(-1) across hosts"], "method": "Every value is calculated by DFT, and not measured, in the plane-wave PAW program VASP 6.6.1, and is in the meta-GGA r²SCAN unless it's under another method's name. The cell has 72 sites, on the measured lattice (Schutte et al., Journal of Solid State Chemistry, 1987, doi:10.1016/0022-4596(87)90057-0), with one mean-value k-point, a cutoff of 500 eV and the PAW files C_GW_new, S_GW and W_sv_GW. Its charge has a uniform background, and its forces no correction for that. Each run began with a rough one in PBEsol, from neutral atoms, whose mismatch in charge can set off a BRMIX warning there. The form and spin that it starts from were the lowest at this charge in HSE06, in a search of many sites, shapes and spins in our DFT code, on an earlier build, in which this charge is stable for some Fermi levels. That leaves out states whose carrier spreads into the host's bands. Such a search misses a lower form in about 4% of cases. r²SCAN relaxed that start, and moved the light atom (C#1) by ±0.02 Å along three axes. The other force constants began as the perfect supercell's in r²SCAN, with guessed springs for new bonds. Those that a local mode needs were then calculated, by further moves along it, until at least 95% of it lay along calculated moves. That analysis is by our own code. To compare methods, the screened hybrid HSE06 and the GGAs PBEsol and RPBE were each set to relax the defect in that cell, and to move it there along the highest of those modes, up to three (only the highest of a degenerate set), allowing for a small change in their shape. All keep that one lattice. Each method's own would change its values. There is no dispersion term, spin–orbit coupling, temperature or zero-point expansion of the lattice.", "lab_check": "For modes of heavier atoms, r²SCAN passed a check against 45 measured lines in semiconductors, with none in an oxide. It found no mode for one. Its harmonic values of the rest were 2.0% off on average and 9% at worst, and its changes between defects in one host were 8% off, with the right sign in 269 of the 270 that were over 3%. HSE06 was about 2% off, and PBEsol and RPBE 3 to 4% too low. Over both H and heavier atoms, 45 isotope shifts were 4.6% off. Most of the measured lines were read in abstracts, reviews and tables, and no mode in a gap of the host's bands was among them.", "known_error": "In 95 defects in oxides, nitrides and other crystals with wide gaps, a cell of about twice this size changed local modes by 0.5% on average and 2.6% at most, but for one that relaxed otherwise. A 2×2×2 k-mesh changed those of about 120 defects by 0.2% on average and 3% at most. Harder PAW files at 950 eV changed 115 defects' modes by 0.5% on average and 7% at most. Moving every atom changed three defects' by at most 0.2%. A mode near a band's edge can count as local in one cell and not in another, and one can be missed if it's weakly localised, above all in a gap, or if it lies mostly on a displaced neighbour. Under 1,000 cm⁻¹ HSE06's values, which come from its forces, are now and then rough. ", "definitions": "A local mode here lies outside the perfect crystal's phonon bands (over 1% above their top, or in a gap and 2.5% clear of them), and has at least 30% of its kinetic energy on the light atoms and their neighbours. The defect's other atoms may have modes of their own, which are given apart, and only where they were calculated and lie over 2% above the bands. The point group is that of the atoms within about 3 Å of the defect, to 0.05 Å. Modes that it makes degenerate are given as one, at their mean, since the cell's shape and its k-points can split them, and can lower the point group too. Wavenumbers are harmonic unless they're called anharmonic, and are for each element's commonest isotope. Whether a mode shows in infrared absorption or Raman scattering isn't calculated. A light atom's force constants and own wavenumbers are with every other atom held, along its three principal axes, and aren't lines of a spectrum. Its quartiles are those of the wavenumbers among which its kinetic energy along that axis is shared once all atoms move. Inside the host's bands these are rough, since they rest mostly on the perfect crystal's force constants, and are no sharp lines. A small v is a vacancy.", "structure_in_r²SCAN": {"shape": "One C lies 0.53 Å from a 3-fold site of S, with 3 W at 2.05 Å.", "point_group": "C3v", "atoms_Å": {"C#1": "0.000 0.000 0.000", "W#2": "-1.525 0.880 -1.041", "W#3": "1.527 0.880 -1.041", "W#4": "0.001 -1.762 -1.045"}, "largest_force_left_eV/Å": 0.004}, "electrons_in_r²SCAN": {"net_spin_μB": 1, "moments_in_the_atoms'_spheres_μB": {"C#1": 0.33}, "least_gap_within_one_spin_at_the_k_point_eV": 1.1, "energies_of_other_net_spins_above_it_unrelaxed_eV": {"3 μB": 1.63}}, "top_of_the_host's_phonon_bands_in_r²SCAN": "449 cm⁻¹, from the force constants of a perfect cell of 120 sites. Those lack the long-range field of the longest longitudinal optical waves, which may lie higher, or in a gap. Without that field a gap among the optical bands can also close, and a mode in it then isn't listed.", "local_modes": [{"r²SCAN_wavenumber_cm⁻¹": 632, "degeneracy": 2, "split_in_this_cell_into_cm⁻¹": [635, 629], "lies": "41% above the host's phonon bands", "shares_of_its_kinetic_energy": {"C#1": 0.96}, "isotopes_in_r²SCAN": [{"change": "¹³C in place of ¹²C at C#1", "wavenumber_cm⁻¹": 608, "shift_cm⁻¹": -23.9}], "by_method_cm⁻¹": {"r²SCAN": 635, "HSE06": 637, "PBEsol": 630, "RPBE": 623}, "methods'_range_as_%_of_their_mean": 2.2}, {"r²SCAN_wavenumber_cm⁻¹": 621, "degeneracy": 1, "lies": "38% above the host's phonon bands", "shares_of_its_kinetic_energy": {"C#1": 0.93}, "moves_for_a_longest_of_1": {"C#1": "-0.03 0.01 1.00"}, "changes_of_bonds_with_those_moves": {"C#1–W#2": 0.51, "C#1–W#3": 0.55, "C#1–W#4": 0.55}, "direction_of_C#1's_move": "2° from the c axis", "isotopes_in_r²SCAN": [{"change": "¹³C in place of ¹²C at C#1", "wavenumber_cm⁻¹": 598, "shift_cm⁻¹": -22.5}], "by_method_cm⁻¹": {"r²SCAN": 621, "HSE06": 627, "PBEsol": 611, "RPBE": 608}, "methods'_range_as_%_of_their_mean": 3.0}], "light_atoms_in_r²SCAN": [{"atom": "C#1", "neighbours_Å": {"W#2": 2.046, "W#3": 2.047, "W#4": 2.048}, "principal_axes": [{"axis": "-1.00 0.08 -0.02", "force_constant_eV/Å²": 17.2, "own_wavenumber_cm⁻¹": 624, "quartiles_cm⁻¹": [630, 630, 630]}, {"axis": "0.08 1.00 0.00", "force_constant_eV/Å²": 16.9, "own_wavenumber_cm⁻¹": 618, "quartiles_cm⁻¹": [630, 630, 630]}, {"axis": "-0.02 0.00 1.00", "force_constant_eV/Å²": 16.0, "own_wavenumber_cm⁻¹": 603, "quartiles_cm⁻¹": [620, 620, 620]}]}], "bonds_by_method_Å": {"mean from C#1 to W#2, W#3 and W#4": {"r²SCAN": 2.047, "HSE06": 2.044, "PBEsol": 2.04, "RPBE": 2.051}}, "host_crystal": {"primitive_cell_Å": ["3.1530 0.0000 0.0000", "-1.5765 2.7306 0.0000", "0.0000 0.0000 12.3230"], "supercell_matrices": {"72 sites": [[-2, 2, 0], [-4, -2, 0], [1, 0, 1]]}}, "run_times": ["r²SCAN relaxation, force constants and local modes, in VASP, in the small cell (72 atoms): 6,087 s on 16 vCPUs (AMD EPYC).", "HSE06 relaxation and displacements, in VASP, in the small cell (72 atoms): 5,591 s on 32 vCPUs (AMD EPYC).", "PBEsol relaxation and displacements, in VASP, in the small cell (72 atoms): 1,585 s on 16 vCPUs (AMD EPYC).", "RPBE relaxation and displacements, in VASP, in the small cell (72 atoms): 1,078 s on 16 vCPUs (AMD EPYC).", "r²SCAN single point at another spin, in VASP, in the small cell (72 atoms): 387 s on 16 vCPUs (Intel Xeon)."]}